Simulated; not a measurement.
{"formula": "PrBr3", "space_group": "P6_3/m", "property": "large polarons", "method": {"name": "r²SCAN+rVV10, by Fröhlich's model and Feynman's solution of it, from the band masses, the Born charges and the vibrations at Γ, with the response to a field in r²SCAN", "program": "our DFT code", "known_error": "In our tests on six simple semiconductors and halides, the electrons' coupling lay within 20% of the value that follows from measurements in five (listed by Devreese, arXiv:cond-mat/0004497) and was half of it in CuCl (whose measured phonon we took from memory), and holes, edges of d or f bands and compounds of Pb, Bi or Po weren't tested; none of those tests used our PAW files with 4f in the core."}, "notes": ["Spin–orbit coupling is left out. Where an edge is made of the levels of Br, other than s levels, it can change that carrier's mass severalfold, and the other values change with the mass.", "With 4f held in the core, the band edges are those of the other electrons, and the real crystal may have a 4f level between them.", "Masses are in electron masses, at the polar phonons' energy from each band edge, and α is the Fröhlich coupling. The model leaves out short-range forces, which can trap a carrier whatever its α.", "The remaining notes are on the crystal's structure and ground state.", "Pr is calculated as trivalent, with its 4f electrons held in the core, so their moment and levels are left out. Its PAW file is pslibrary's, regenerated with an added f projector that was set by agreement with VASP.", "The gap in r²SCAN+rVV10 is usually too narrow, but the 4f levels that are left out, above all Pr's and Tb's, can really lie inside a wide gap, and make the real one narrower still."], "caution": "The crystal's structure or ground state is in some doubt; see the notes after the results.", "values": {"electron_frohlich_coupling": 3.09, "electron_polaron_binding_meV": 73, "electron_polaron_mass_m_e": 2.2, "hole_frohlich_coupling": null, "hole_polaron_binding_meV": null, "hole_polaron_mass_m_e": null, "mean_longitudinal_polar_phonon_meV": 23}, "structure": {"cell": {"a": 7.938, "c": 4.435}, "sites": [["Pr", "2c", "1/3", "2/3", 0.25], ["Br", "6h", 0.3842, 0.0859, 0.25]], "relaxed_in": "r²SCAN+rVV10", "starting_structure": "a measured one from the Crystallography Open Database"}, "ground_state": {"method": "r²SCAN+rVV10", "program": "our DFT code", "energy_above_hull_meV_per_atom": 0, "magnetic_order_without_4f_moments": "none"}, "notes_on_the_results": {"notes": ["ε∞ is 4.27 and ε₀ is 8.62, and 1/ε∞ − 1/ε₀, as a mean over directions, is 0.118. The longitudinal polar modes that screen most lie at about 23 meV.", "Electrons, at Γ: the conductivity mass is 1.1, and α uses ⟨√m⟩² = 1.1. Summed over the polar modes, α is 3.09, and with a mean phonon of 23 meV the length √(ħ/2mω) is 12.2 Å. The polaron is bound by 72.9 meV, and its mass is 2.2.", "Holes, at Γ: the conductivity mass is 1.8, and α uses ⟨√m⟩² = 1.6, over 2 bands. Summed over the polar modes, α is 3.65, and with a mean phonon of 23 meV the length √(ħ/2mω) is 10.3 Å. The polaron is bound by 86.9 meV, and its mass is 5.3. With the band's anisotropy, the coupling is taken to add to the polaron's mass as α = 4.34 would in a round band. The bands' mixing, which is left out, would make the polaron heavier. By direction and band, the masses run from about 0.45 to 5.3 or more, so one mass stands for them only roughly. None of these numbers for the holes counts as a value, since in r²SCAN+rVV10 another valley at M, or a flat stretch of the band, lies within 0.05 eV of their edge, and the model leaves that out.", "The remaining notes are on the crystal's structure and ground state.", "Only estimates put some other structures of this formula higher, so one may still be lower. They rest partly on a stored DFT result in VASP's r²SCAN, shifted by a fit to the scale of our DFT code's r²SCAN+rVV10, and partly on a structure that a learned potential relaxed, and DFT didn't."]}, "run_times": {"this_property": ["Our DFT code, r²SCAN+rVV10 finite-difference Γ-point phonons with their ground state (8 atoms, 45 k-points): 92 s on 16 vCPUs (AMD EPYC).", "Our DFT code, r²SCAN DFPT permittivity and Born charges with their ground state (8 atoms, 45 k-points, 96-point k-mesh for the field's response in a reduced basis, 288-point k-mesh for the sum of the electric susceptibility): 64 s on 4 vCPUs (AMD EPYC).", "Our DFT code, r²SCAN+rVV10 single point with band energies, 4 runs (8 atoms, 45 k-points): from 7 s (bands at 21 k-points) to 12 s (bands at 49 k-points) on 4 vCPUs (AMD EPYC), summing to 36 s.", "Together these used 31 vCPU-minutes."]}}